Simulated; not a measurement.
{"formula": "TbRe2SiC", "space_group": "Cmcm", "property": "electron–phonon coupling and superconductivity", "method": {"name": "An attempt at harmonic phonons and their coupling to the electrons by linear response in r²SCAN, without spin–orbit coupling", "program": "our DFT code", "known_error": "In our tests, several metals that have been made had an imaginary phonon in PBEsol, and of the 48 that didn't, three had one in r²SCAN."}, "notes": ["The remaining notes are on the crystal's structure and ground state.", "Tb is calculated as trivalent, with its 4f electrons held in the core, so their moment and levels are left out. Its PAW file is pslibrary's, regenerated with an added f projector that was set by agreement with VASP.", "The ground state's values with spin–orbit coupling are our DFT code's without it, plus the changes that VASP finds in r²SCAN, since our DFT code can't add it with our PAW files that hold 4f electrons in the core."], "structure": {"cell": {"a": 3.945, "b": 10.841, "c": 7.258}, "sites": [["Tb", "4c", 0, 0.4575, 0.25], ["Re", "8f", 0, 0.174, 0.0613], ["Si", "4c", 0, 0.7349, 0.25], ["C", "4a", 0, 0, 0]], "relaxed_in": "r²SCAN", "starting_structure": "a calculated one from the Materials Project"}, "values": {"electron_phonon_coupling_lambda": null, "superconducting_temperature_without_4f_moments_K": null}, "ground_state": {"method": "r²SCAN", "program": "our DFT code", "energy_above_hull_meV_per_atom": 0, "magnetic_order_without_4f_moments": "none"}, "notes_on_the_results": {"notes": ["No value is given. In r²SCAN it has an imaginary harmonic phonon, of 16.8i meV at q = (0, 1, 0) in the reciprocal axes of the cell that is given. The crystal may distort, or be held by its atoms' own motion, or the functional may be wrong. In that phonon, Si has 45% of the atoms' mean square displacement, Re 41% and C 12%. That displacement is 56% along c and 44% along b. Of the mean square motion between Si and its nearest neighbours (Re), 15% is along the bonds and the rest across them. Spin–orbit coupling is left out, which may matter with Re."]}, "run_times": {"this_property": ["Our DFT code, r²SCAN single point, 2 runs (10 atoms): 5 s (72 k-points) and 31 s (540 k-points) on 4 vCPUs.", "Our DFT code, r²SCAN relaxation (10 atoms, 240 k-points, 3 steps): 10 s on 16 vCPUs (Intel Xeon).", "Our DFT code, r²SCAN DFPT electron–phonon coupling with its ground state, Boltzmann resistivity and Eliashberg equations, stopped early after an imaginary phonon (10 atoms, 324 k-points, 12-point q-mesh): 4.3 min on 60 vCPUs (AMD EPYC).", "Together these used 4.4 vCPU-hours."]}}